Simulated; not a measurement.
{"formula": "MoS2", "space_group": "P6_3/mmc", "property": "point defect", "of": {"defect": "N on S's site"}, "method": {"name": "r²SCAN+rVV10 supercell at one k-point, searched from several starting structures in PBEsol, corrected for its size, and set against HSE06's band edges", "program": "VASP 6.6.1, with our DFT code for the band edges and the permittivity, and pydefect 0.10.1 for the correction", "known_error": "Twenty-four acceptors' levels were 0.26 eV from measured ones on average, and mostly too deep; formation energies were 0.5 eV off for Schottky and Frenkel pairs, nearly all in halides, and a like calculation of neutral oxygen vacancies was 0.8 eV off."}, "notes": ["Charges from +1 to −1 were calculated, in a supercell of 54 atoms whose images lie 9.5 Å apart. There, at one mean-value k-point, away from Γ, VASP relaxed eight defect structures with PBEsol, and then, with r²SCAN+rVV10, the best at each charge that the defect held. A relaxation stops, often at its first step in the second functional, once it is predicted to gain under 4 meV more in the first or 8 meV in the second, and that gain is counted. One that runs out of steps may have up to 50 meV left. The size correction (after Kumagai and Oba) uses a static permittivity of 4.2 to 13.5 by axis.", "N₂ is taken as no richer than at 1000 K and 1 bar, and all else is at 0 K.", "Only the nearest neighbours are listed, so longer bonds may be left out.", "The remaining notes are on the crystal's structure and ground state.", "A crystal with this formula and space group has been made, but this one began from another, predicted structure, and needn't have the same arrangement of atoms.", "The gap in r²SCAN+rVV10 is typically 20 to 30% too narrow, by our tests."], "caution": "Some of these results are doubtful; see the notes after them.", "values": {"host_band_gap_eV": 1.75, "stable_charges": [0, -1], "transition_levels": [{"charges": "0/-1", "above_valence_band_eV": 0.53, "below_conduction_band_eV": 1.21}], "formation_energy_with_fermi_level_at_valence_band_top_eV": {"0": 1.7, "-1": 2.23}, "formation_energy_with_fermi_level_in_mid_gap_eV": 1.36, "growth_for_these_energies": {"favours_the_defect": "most", "chemical_potentials_from_elements_at_0_K_eV": {"N": -1.03, "S": -1.34}, "in_equilibrium_with": ["N₂ gas at 1000 K and 1 bar", "solid Mo₅N₆ (structure by analogy)"]}, "unpaired_electrons": {"0": 1, "-1": 0}}, "structure": {"cell": {"a": 3.171, "c": 13.567}, "sites": [["Mo", "2c", "1/3", "2/3", 0.25], ["S", "4e", 0, 0, 0.1353]], "relaxed_in": "r²SCAN+rVV10", "starting_structure": "a calculated one from the Alexandria database"}, "ground_state": {"method": "r²SCAN+rVV10", "program": "our DFT code", "energy_above_hull_meV_per_atom": 24, "magnetic_order": "none"}, "notes_on_the_results": {"notes": ["The perfect crystal gains by a distortion that a defect or a carrier set off in another calculation, so it is probably unstable at 0 K, and these numbers are for the undistorted form.", "Aligned by the mean electrostatic potential, HSE06's valence-band top lies 0.28 eV below r²SCAN+rVV10's, and its conduction-band bottom 0.12 eV above r²SCAN+rVV10's, whose gap is 1.34 eV with the supercell's settings. Unless it is said below, a deep level stays put while those edges move, so its depth changes by that edge's shift.", "At a charge of 0 the hole has a wide orbital made of the band's own states, so that hole's energy is counted from the valence-band top, and moves with it from r²SCAN to HSE06.", "At a charge of −1, it has 3 Mo at 2.02 Å, where S had 3 Mo at 2.40 Å, and lies 0.5 Å off the site. At a charge of 0, with one unpaired electron and 58% of the atoms' spin on one N and two Mo, it has 3 Mo at 2.01 Å, where S had 3 Mo at 2.40 Å, and lies 0.5 Å off the site.", "The following capture's numbers are only for information, and aren't settled, since a carrier has a wide orbital, which so small a cell confines. At a charge of 0 the defect can capture an electron from the conduction-band bottom, which frees 1.21 eV. The atoms then move, by 0.4 amu^½ Å in mass-weighted distance, and give 0.04 eV to phonons, so the emission peaks at 1.18 eV. They relax too little within the cell for the phonons' energy to be told from noise, but by a classical estimate the band is 0.10 eV wide at half its height at 300 K. As it came, that energy is 54 meV, for a Huang–Rhys factor of 0.6, which is only for information. The two states' parabolas cross 9.9 eV up, which is the classical barrier to capture without light. Any error in HSE06's gap passes into these energies.", "These further numbers aren't settled. At a charge of 0 the search for a trapped hole found one that is bound by 0.78 eV, but only 15% of it lies on its leading atom. The distortion that traps the hole costs 0.06 eV, so that its light would peak at 0.91 eV.", "With the Fermi level at the valence-band top, the formation energy is 1.72 eV at a charge of +1. By these runs that charge is never stable, and in a larger cell the defect may not keep it.", "The remaining notes are on the crystal's structure and ground state.", "The crystal lies 24 meV per atom above another structure of this formula, a measured one (COD 1531960) in space group P6_3/mmc too but with its atoms arranged differently."]}, "run_times": {"this_property": ["Our DFT code, r²SCAN single point, 2 runs (6 atoms): 5 s (98 k-points) and 6 s (432 k-points) on 4 vCPUs (AMD EPYC).", "Our DFT code, r²SCAN single point with band energies, 4 runs (6 atoms): from 4 s (98 k-points, bands at 16 k-points) to 6 s (98 k-points, bands at 67 k-points) on 4 vCPUs (AMD EPYC), summing to 20 s.", "Our DFT code, HSE06 single point with band energies (6 atoms, 162 k-points, bands at 1 k-point): 23 s on 16 vCPUs (AMD EPYC).", "Our DFT code, r²SCAN DFPT Γ-point phonons, permittivity and Born charges with their ground state (6 atoms, 162 k-points, further k-points of its own for the field's response): 35 s on 4 vCPUs (AMD EPYC).", "pydefect, finite-size charge corrections, 14 runs: 2 to 3 s each on 4 vCPUs (AMD EPYC), summing to 33 s.", "Its runs, timed or not, include those on the perfect crystal, and any on an element, but not those behind its hull of competing phases."]}}